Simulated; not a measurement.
{"film": "amorphous In–Ga oxide (In:Ga = 1:1)", "defect": "an oxygen vacancy", "method": "Plane-wave PAW DFT in VASP 6.6.1, with the potentials In_d, Ga_d_GW, Zn, O and H, at 450 eV, in a periodic amorphous cell of about 72 metal atoms, made self-consistent at the one k-point (¼, ¼, ¼). Each run begins with a rough one in PBEsol, which in a charged cell gives a BRMIX warning, as it starts from neutral atoms. Every run is a single point at a structure that r²SCAN relaxed in our DFT code, in a cell that a learned potential had quenched. A defect's structure is a minimum from a search about one site. It needn't be the lowest there, nor its charge the stable one. The cell has one defect for about 100 O, and a uniform background cancels any charge. Its O are matched to the perfect film's by the least movement, which also names any vacant site, and a distance from the defect is from the nearest of that site and its H. r²SCAN and LAK are meta-GGAs, and HSE06 is a screened hybrid. A quadrupole coupling, as NMR sees it, is C_Q = eQV_zz/h, where V_zz is the largest principal value in size of the electric field gradient at the nucleus, with the atoms at rest and no spin. η is that tensor's asymmetry, from 0 to 1, and near 1 the sign of C_Q means little. Q is 2.85783 for ²H, −25.58 for ¹⁷O, 772 for ¹¹⁵In, 107 for ⁷¹Ga and 122 for ⁶⁷Zn, in mb (Pyykkö, Mol. Phys. 116, 1328, 2018), the last good to 8%. The cores are frozen, so their polarisation is left out. The atoms described are any H, any hydroxyl's O, the nearest metal to any H on metal and, where electrons are trapped, the nearby metal or pair of metals whose spheres gain most s electrons in r²SCAN. Beside an H, those must also match the metals that hold the electrons in our DFT code. If that leaves no O or no metal, the most changed one is added, which is that within 4 Å whose 1s level the defect moves most, up or down. In, Ga and Zn count as bonded to O within 2.65, 2.35 and 2.5 Å, and to H within 2.45, 2.2 and 2.25, and H to O within 1.3.", "film's_making": "The film is modelled by 8 cubic, periodic and stoichiometric cells of 180 atoms, with no surface and no hydrogen of their own. A learned potential cooled each from a melt, at 10 K/ps from 1,900 to 700 K, at no pressure. r²SCAN relaxed the cells to zero pressure, though a cube keeps a shear stress of about 1 GPa, and aged them: it put a vacancy (neutral, and +2) or a proton at each O, or a hydride beside each metal atom, relaxed, undid that and relaxed again, and kept any form that was over 0.04 eV lower with no O–O or metal–metal bond. A wider search can still find lower ones. A sputtered or ALD film isn't made so, and its structure may differ.", "known_errors": "Against PySCF's r²SCAN with all electrons in 11 small molecules, the gradients at In, Ga and Zn were on average 10 to 12% too small with the usual potentials, and 2 to 4% with semicore ones, which free the next s and p shells. With either they were about 4% too small at O, and 3% too large at H. In four cells of amorphous InGaZnO₄, semicore potentials raised In's by 10%, Ga's by 9% and Zn's by 4%. No value here is corrected for that. In five defects' cells with the usual potentials, a cutoff of 600 eV or four k-points moved an element's in r²SCAN by under 1% on average. No larger cell was tried, and no second code has repeated a film.", "lab_check": "Against seven measured couplings of Zn, Ga and O in crystalline oxides and hydroxides, r²SCAN's median miss was 20%, which misses our bar of 15%, LAK's 20% and HSE06's 18%. r²SCAN's were 20 to 26% too small at three Ga, 43% at the one Zn, and up to 17% too large at three O. With semicore potentials, which we tried afterwards, its median miss was 18%. We found none at In or H, or in a film.", "series": "Quadrupole couplings: oxygen vacancies in amorphous In–Ga oxide (In:Ga = 1:1)", "cell": {"name": "cell 7, site 87", "atoms_with_no_defect": "In36 Ga36 O108", "side_Å": 13.26, "film's_density_g/cm³": 6.02}, "charge": "+2", "metals_about_the_vacant_site_in_the_perfect_film": "InGa2", "atoms_within_4_Å_of_the_defect_or_described_below,_by_their_numbers_in_this_cell,_xyz_in_Å": "the vacant site: 0.00 0.00 0.00; O 167: 1.18 1.08 0.80; Ga 41: 0.86 -0.59 1.78; O 141: 0.05 -2.06 0.90; In 4: -0.29 -1.91 -1.20; O 147: 1.59 -0.66 -1.56; Ga 47: 1.87 1.09 -0.92; O 115: -0.95 -0.24 2.67; O 106: -2.93 0.08 0.54; Ga 68: -2.11 0.99 1.91; O 160: 2.65 -1.09 1.23; O 90: -1.27 2.54 1.47; O 148: -0.76 -1.00 -3.01; O 175: -2.29 -2.43 -1.07; In 33: 0.86 3.02 1.58; O 94: 1.42 2.54 -1.98; In 30: 2.57 -2.43 -0.33; In 15: -3.24 -1.98 0.75; O 143: 1.08 -3.50 -1.33; O 104: -0.84 1.79 -3.40; O 151: 1.39 -0.54 3.65; O 126: 3.77 0.85 -0.87; Ga 52: -2.00 0.31 -3.41", "about_this_form": ["A wider search in r²SCAN has since found a lower form at this site and charge."], "nuclei": [{"nucleus": "¹⁷O of atom 126", "is": "the most changed O within 4 Å", "neighbours_(and_how_many_O_each_metal_has)": "Ga at 1.92 Å (4 O), In at 2.15 Å (5 O), In at 2.25 Å (6 O), In at 2.34 Å (6 O)", "from_the_defect_Å": 3.96, "in_the_perfect_film": "In at 2.07 Å (6 O), In at 2.08 Å (6 O), In at 2.11 Å (6 O)", "moved_from_there_Å": 0.42, "in_the_perfect_film_in_r²SCAN": {"C_Q_MHz": 4.19, "η": 0.39}, "C_Q_MHz": {"r²SCAN": 3.84, "LAK": 3.6, "HSE06": 4.0}, "η": {"r²SCAN": 0.35, "LAK": 0.36, "HSE06": 0.33}}, {"nucleus": "¹¹⁵In of atom 4", "is": "the most changed metal within 4 Å", "neighbours": "O at 2.08, 2.08, 2.10, 2.14 and 2.28 Å; nearest metal In at 3.03 Å", "from_the_defect_Å": 2.28, "in_the_perfect_film": "O at 2.07, 2.10, 2.11, 2.14 and 2.19 Å; nearest metal Ga at 3.01 Å", "moved_from_there_Å": 0.34, "in_the_perfect_film_in_r²SCAN": {"C_Q_MHz": 130, "η": 0.75}, "C_Q_MHz": {"r²SCAN": 295, "LAK": 290, "HSE06": 310}, "η": {"r²SCAN": 0.35, "LAK": 0.35, "HSE06": 0.35}}], "other_atoms_within_4_Å": {"columns": "the atom (and its neighbours), its distance from the defect in Å, C_Q in MHz in the perfect film in r²SCAN, the same here in r²SCAN, LAK and HSE06, and η here in r²SCAN", "rows": ["O 167 (InGa2, was In2Ga) 1.79 5.70 5.03 4.67 5.27 0.74", "Ga 41 (5 O) 2.06 11.4 12.3 12.2 12.6 0.28", "O 141 (In2Ga) 2.25 4.40 5.01 4.70 5.24 0.15", "O 147 (In3Ga, was InGa2) 2.32 -3.93 3.70 3.57 3.81 0.78", "Ga 47 (4 O) 2.35 32.7 12.6 12.7 13.4 0.80", "O 115 (Ga3) 2.84 4.64 5.01 4.70 5.23 0.45", "O 106 (In2Ga) 2.98 6.15 5.47 5.00 5.78 0.26", "Ga 68 (4 O) 3.02 16.0 9.8 9.9 10.2 0.86", "O 160 (In2Ga) 3.12 6.02 5.76 5.40 5.96 0.27", "O 90 (InGa2) 3.20 5.36 5.06 4.67 5.27 0.74", "O 148 (InGa2) 3.27 5.11 6.00 5.62 6.19 0.23", "O 175 (In2Ga) 3.51 4.94 5.25 4.90 5.46 0.29", "In 33 (6 O) 3.52 72 109 108 114 0.27", "O 94 (InGa2) 3.52 6.70 7.10 6.66 7.32 0.37", "In 30 (5 O) 3.56 218 -241 -240 -253 0.62", "In 15 (4 O, was 5 O) 3.87 256 313 307 328 0.39", "O 143 (In2Ga) 3.90 5.29 5.11 4.65 5.43 0.66", "O 104 (Ga3) 3.93 4.49 5.57 5.23 5.72 0.48", "O 151 (Ga3) 3.94 5.05 4.50 4.30 4.62 0.34", "Ga 52 (4 O) 3.96 15.5 -16.9 -17.0 -17.7 0.48"]}, "run_times": ["r²SCAN ground state, with core levels and field gradients, in VASP, 2 runs (179 to 180 atoms): 663 to 705 s each on 16 vCPUs (AMD EPYC).", "LAK ground state, with core levels and field gradients, in VASP (179 atoms): 1,111 s on 16 vCPUs (AMD EPYC).", "HSE06 ground state, with core levels and field gradients, in VASP (179 atoms): 2,424 s on 16 vCPUs (AMD EPYC)."]}